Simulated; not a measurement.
{"formula": "Ga2O3", "space_group": "R-3c", "property": "point defect", "of": {"defect": "N on O's site"}, "method": {"name": "HSE06 supercell at one k-point, with the atoms relaxed from where r²SCAN left them after a search in PBEsol, and corrected for its size, with r²SCAN's changes of energy in a larger supercell of 190 atoms", "program": "VASP 6.6.1, with our DFT code for the band gap and the permittivities, and pydefect 0.10.1 for the correction", "known_error": "Only two deep acceptors' levels were checked, which were 0.06 and 0.13 eV deeper than measured; those tests had no larger supercell and no relaxation in the hybrid."}, "notes": ["Charges from +3 to −1 were calculated, in a supercell of 80 atoms whose images lie 10.0 Å apart. There, at one mean-value k-point, away from Γ, VASP relaxed 29 defect structures with PBEsol, and then, with r²SCAN, the best at each charge that the defect held. A relaxation stops, often at its first step in the second functional, once it is predicted to gain under 4 meV more in the first or 8 meV in the second, and that gain is counted. One that runs out of steps may have up to 50 meV left. The size correction (after Kumagai and Oba) uses a static permittivity of 12.3 to 18.0 by axis.", "The remaining notes are on the crystal's structure and ground state.", "The measured crystal that matches it was made under high pressure, and may be only metastable at normal pressure.", "A real form can lie above another if it is made at high pressure or temperature. DFT can also misrank two forms, as r²SCAN puts rutile above anatase, and hcp Co above bcc.", "The gap in r²SCAN is typically 20 to 30% too narrow, by our tests."], "caution": "Some of these results are doubtful; see the notes after them.", "structure": {"cell": {"a": 4.985, "c": 13.441}, "sites": [["Ga", "12c", 0, 0, 0.1446], ["O", "18e", 0.3036, 0, 0.25]], "relaxed_in": "r²SCAN", "starting_structure": "a measured one from the Crystallography Open Database"}, "values": {"host_band_gap_eV": 4.62, "stable_charges": null, "transition_levels": [{"charges": "+3/+1", "above_valence_band_eV": null, "below_conduction_band_eV": null}, {"charges": "+1/0", "above_valence_band_eV": null, "below_conduction_band_eV": null}, {"charges": "0/-1", "above_valence_band_eV": 2.21, "below_conduction_band_eV": 2.41}], "capture_of_a_carrier": {"charge_before": 0, "captures": "electron", "zero_phonon_line_eV": 2.41, "relaxation_energy_eV": 1.37, "mean_phonon_energy_meV": 57, "huang_rhys_factor": 23.9, "classical_barrier_to_nonradiative_capture_eV": 0.2, "emission_peak_if_radiative_eV": 1.04, "emission_width_at_300_K_eV": 0.73}}, "measured": ["Measured on Ga2O3 (β, C2/m): defect level above the valence band 0.165 eV (film, for N, acceptor)."], "ground_state": {"method": "r²SCAN", "program": "our DFT code", "energy_above_hull_meV_per_atom": 18, "magnetic_order": "none"}, "notes_on_the_results": {"notes": ["VASP then relaxed the perfect cell and five of the defect's structures in HSE06, on the same lattice. The perfect cell's atoms hardly moved. The valence-band top is the perfect cell's highest level, moved by r²SCAN's step from its k-point to the true top, and the gap of 4.6 eV is HSE06's by our DFT code.", "The study in r²SCAN has these doubts. The closed shell at a charge of +1 came out unstable beside a stable open one, from whose structure it wasn't started. So a lower form or spin of it may have been missed, and its energy and levels aren't settled. The hybrid started only from its structures, so a level beside a charge of +1 isn't settled here either.", "With r²SCAN, VASP also relaxed the states that are stable or nearly so in a larger supercell, of 190 atoms whose images lie 13.3 Å apart, and corrected them likewise. That changed their energies by +0.09 eV at +3, +0.05 eV at +2, +0.04 eV at +1, 0.00 eV at 0 and −0.01 eV at −1. HSE06 wasn't run in that cell, and its energies at those charges are given the same changes.", "As the Fermi level rises through the gap, the defect's charge seems to go from +3 to +1, then 0, then −1. (+3/+1) isn't settled, and came out 1.47 eV above the valence-band top and 3.16 eV below the conduction-band bottom. It takes more than one electron at once, but there the charge +2 lies 0.01 eV higher, so near that a negative U isn't shown. (+1/0) isn't settled, and came out 1.54 eV above the valence-band top and 3.08 eV below the conduction-band bottom. (0/−1) lies 2.21 eV above the valence-band top and 2.41 eV below the conduction-band bottom.", "Counting from the valence-band top, the study from r²SCAN's energies, in the same gap, has (+3/+2) at 1.22 eV; (+2/0) at 1.36 eV; (0/−1) at 2.32 eV. Not all of that study's levels are settled.", "At a charge of −1, it has 4 Ga at 1.88 to 1.97 Å, where O had 4 Ga at 1.92 to 2.08 Å. At a charge of 0, with one unpaired electron and 75% of the atoms' spin on one N, it has 4 Ga at 1.94 to 2.13 Å, where O had 4 Ga at 1.92 to 2.08 Å. At a charge of +1, it has 1 O at 1.55 Å and 3 Ga at 1.88 to 2.09 Å, where O had 4 Ga at 1.92 to 2.08 Å, and lies 0.8 Å off the site. At a charge of +3, it has 2 O at 1.44 to 1.47 Å and 2 Ga at 2.08 to 2.10 Å, where O had 4 Ga at 1.92 to 2.08 Å, and lies 1.2 Å off the site, and one O atom has moved 0.9 Å towards the defect's site.", "The defect's own relaxation in HSE06 gained 0.04 eV at +3, 0.04 eV at +2, 0.03 eV at +1, 0.01 eV at 0 and 0.01 eV at −1.", "At a charge of 0 the defect can capture an electron from the conduction-band bottom, which frees 2.41 eV. The atoms then move, by 2.3 amu^½ Å in mass-weighted distance, and give 1.37 eV to phonons, so the emission peaks at 1.04 eV. Of that relaxation, 0.39 eV is the correction for the cell's size, mostly for the ions' polarisation beyond it. The motion and its forces are only those within the cell. By the forces that set off that motion, the phonons' mean energy is 57 meV, and so the Huang–Rhys factor is 24. That makes the band 0.66 eV wide at half its height in the cold, and 0.73 eV at 300 K. The two states' parabolas cross 0.20 eV up, which is the classical barrier to capture without light. Any error in HSE06's gap passes into these energies. Stiff modes rule the phonons' mean energy, so the Huang–Rhys factor is a lower bound. In our one test, HSE06 put the emission of C in GaN 0.6 eV too low.", "No charge more positive than +3 was calculated, though it may reach one, so a level may be missing. Only the nearest neighbours are listed, so longer bonds may be left out.", "HSE06 often makes so wide a gap too narrow, by a few tenths of an eV or, in the widest, by over 2 eV, so levels may lie further from one edge or both than is given, and one just inside the true gap may be missed.", "The remaining notes are on the crystal's structure and ground state.", "The crystal lies 18 meV per atom above another structure of this formula, a measured one (COD 2004987) in space group C2/m."]}, "run_times": {"this_property": ["Our DFT code, r²SCAN single point (10 atoms, 98 k-points): 4 s on 4 vCPUs (AMD EPYC).", "Our DFT code, HSE06 single point with band energies (10 atoms, 4×4×4 k-mesh, bands at 1 k-point): 14 s on 16 vCPUs (AMD EPYC).", "Our DFT code, r²SCAN single point with band energies (10 atoms, 6×6×6 k-mesh, bands at 4 k-points): 6 s on 4 vCPUs (AMD EPYC).", "Our DFT code, r²SCAN DFPT Γ-point phonons, permittivity and Born charges with their ground state (10 atoms, 98 k-points, 98-point k-mesh for the density and further k-points of its own for the field's response): 11 s on 16 vCPUs (AMD EPYC).", "pydefect, finite-size charge corrections, 39 runs: 2 to 3 s each on 4 vCPUs, summing to 93 s.", "Its runs, timed or not, include those on the perfect crystal, and the semilocal search for the defect's structures."]}}